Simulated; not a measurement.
{"formula": "Ga8As7P", "space_group": "F-43m", "property": "point defect", "of": {"defect": "As on P's site"}, "method": {"name": "HSE06 supercell at one k-point, with the atoms held where r²SCAN left them after a search in PBEsol, and corrected for its size", "program": "VASP 6.6.1, with our DFT code for the band gap and the permittivities, and pydefect 0.10.1 for the correction", "known_error": "This sort of defect wasn't checked systematically, but donors' levels deeper than 0.1 eV were 0.3 eV from measured ones on average, and anion vacancies' 0.5 eV."}, "notes": ["Charges from +2 to −2 were calculated, in a supercell of 64 atoms whose images lie 11.3 Å apart. There, at one mean-value k-point, away from Γ, VASP relaxed eleven defect structures with PBEsol, and then, with r²SCAN, the best at each charge that the defect held. A relaxation stops, often at its first step in the second functional, once it is predicted to gain under 4 meV more in the first or 8 meV in the second, and that gain is counted. One that runs out of steps may have up to 50 meV left. The size correction (after Kumagai and Oba) uses a static permittivity of 13.2.", "VASP then ran HSE06 on one of the defect's structures and on the perfect cell, with the atoms held. Those are the states that were stable in r²SCAN or might become so, and the hybrid hasn't tested any other charge. The valence-band top is the perfect cell's highest level, moved by r²SCAN's step from its k-point to the true top, and the gap of 1.5 eV is HSE06's by our DFT code.", "An electron that might trap itself beside it wasn't sought. Only the nearest neighbours are listed, so longer bonds may be left out.", "The remaining notes are on the crystal's structure and ground state.", "The gap in r²SCAN is typically 20 to 30% too narrow, by our tests."], "structure": {"cell": {"a": 11.278}, "sites": [["Ga", "16e", 0.1251, 0.1251, 0.1251], ["Ga", "16e", 0.6227, 0.6227, 0.6227], ["As", "4a", 0, 0, 0], ["As", "24g", -0.0001, 0.25, 0.25], ["P", "4b", 0.5, 0.5, 0.5]], "relaxed_in": "r²SCAN", "starting_structure": "an ordered model of a disordered alloy, made by putting other elements into a structure from the Materials Project or the Crystallography Open Database and relaxing it with the learned potential PET-OMat"}, "values": {"host_band_gap_eV": 1.49, "stable_charges": [0], "transition_levels": []}, "ground_state": {"method": "r²SCAN", "program": "our DFT code", "energy_above_hull_meV_per_atom": 3, "magnetic_order": "none"}, "notes_on_the_results": {"notes": ["The defect is neutral at every Fermi level, with no level found in the gap. No positive state was found to be stable in the gap. No negative state was found to be stable in the gap.", "Counting from the valence-band top, the study from r²SCAN's energies, in the same gap, has no level in the gap.", "At a charge of 0, it has 4 Ga at 2.46 Å, where P had 4 Ga at 2.40 Å."]}, "run_times": {"this_property": ["Our DFT code, r²SCAN single point (16 atoms, 3×3×3 k-mesh): 8 s on 4 vCPUs (AMD EPYC).", "Our DFT code, HSE06 single point (16 atoms, 4×4×4 k-mesh): 50 s on 16 vCPUs (AMD EPYC).", "Our DFT code, r²SCAN single point with band energies (16 atoms, 4×4×4 k-mesh, bands at 4 k-points): 12 s on 4 vCPUs (AMD EPYC).", "Our DFT code, r²SCAN DFPT Γ-point phonons, permittivity and Born charges with their ground state (16 atoms, 4×4×4 k-mesh, 7×7×7 k-mesh for the density and further k-points of its own for the field's response): 97 s on 16 vCPUs (AMD EPYC).", "pydefect, finite-size charge corrections, 10 runs: 2 to 3 s each on 4 vCPUs, summing to 27 s.", "Its runs, timed or not, include those on the perfect crystal, and the semilocal search for the defect's structures."]}}